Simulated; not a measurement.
{"formula": "Ba4Mg(CN2)4F2", "space_group": "P2_1/c", "property": "surface energy and band edges", "of": {"face": "(0 0 1)", "terminations": ["N, with C at 0.78 Å, BaN (out of BaN2) at 1.56 Å and BaN2 at 1.70 Å beneath it as cut", "N (out of BaN2), with C at 0.58 Å, BaN at 1.15 Å and MgF2 at 1.85 Å beneath it as cut"]}, "method": {"name": "r²SCAN on a slab, with HSE06 for the band edges that are marked so", "program": "dft", "known_error": "In our tests on ten faces, ionisation energies were on average 0.4 eV off in HSE06 and 0.8 in r²SCAN, and up to 1.1 and 1.7 too low (MgO), and seven faces' affinities 0.3 and 0.4 eV off on average, and up to 0.9 and 1.2; the surface energy is untested."}, "notes": ["The band edges are the crystal's own, and leave out the face's states in the gap, which either side may hold.", "The cut isn't flat, but goes round some atoms.", "The slab's two sides differ, so its energy and stress are their means, and any pair of numbers is in the order of the terminations.", "The slab is bare and stoichiometric. A learned potential (PET-OMat) chose its cut and starting positions, from which r²SCAN relaxed it, with its middle held. A reconstruction may have been missed.", "The remaining notes are on the crystal's structure and ground state.", "The gap in r²SCAN is typically 20 to 30% too narrow, by our tests."], "caution": "Some of these results are doubtful; see the notes after them.", "values": {"mean_surface_energy_J_per_m2": 0.7, "ionisation_energy_eV": [4.83, 5.02], "electron_affinity_eV": [0.65, 0.84], "ionisation_energy_hse06_eV": [5.34, 5.54], "electron_affinity_hse06_eV": [0.38, 0.58], "filled_surface_states_above_valence_top_eV": 0.5, "empty_surface_states_below_conduction_bottom_eV": 0.3, "mean_tensile_surface_stress_averaged_over_directions_N_per_m": 0.2, "outer_atoms_move_out_from_slab_middle_A": [{"N": -0.59}, {"N": -0.92}]}, "structure": {"cell": {"a": 8.393, "b": 8.571, "c": 8.431, "beta": 109.19}, "sites": [["Ba", "4e", 0.2571, 0.1731, 0.7578], ["Ba", "4e", 0.2884, 0.6673, 0.9124], ["Mg", "2a", 0, 0, 0], ["C", "4e", 0.0068, 0.6439, 0.1446], ["C", "4e", 0.4242, 0.0552, 0.1597], ["N", "4e", 0.0014, 0.0427, 0.2555], ["N", "4e", 0.0136, 0.7481, 0.0473], ["N", "4e", 0.2821, 0.0024, 0.0897], ["N", "4e", 0.4362, 0.6122, 0.2674], ["F", "4e", 0.3707, 0.1298, 0.4981]], "relaxed_in": "r²SCAN", "starting_structure": "a calculated one from the Materials Project", "slab": {"atoms": 114, "thickness_A": 23.9, "surface_cell": {"a": 8.39, "b": 8.57, "gamma": 90.0}}}, "ground_state": {"method": "r²SCAN", "program": "dft", "energy_above_hull_meV_per_atom": 0, "magnetic_order": "none"}, "notes_on_the_results": {"notes": ["Relaxing moves N atoms by up to 2.1 Å, so the values are of a face that has rearranged, and may no longer end as it was cut.", "The lowest of the face's empty states lies only 0.95 eV under the lower of the two vacuum levels. If it's on that side, it may reach well outside the face.", "The cut breaks 15.3 Ba–N (2.86 to 3.16 Å), 2.8 Ba–C (2.97 to 3.13 Å), 2.8 Ba–F (2.57 to 2.69 Å) and 2.8 Mg–N (2.18 to 2.19 Å) bonds per nm², besides 2.8 Ba–N (3.23 to 3.26 Å) contacts, for the two new faces together.", "Another cut of this face gives 0.77 J/m²."]}, "run_times": {"this_property": ["The learned potential PET-OMat, first guess at the structure, which DFT may not use (38 atoms): 11 s on 4 vCPUs (AMD EPYC).", "The learned potential PET-OMat, screening and relaxations of candidate slabs, 4 runs: from 2.2 min (at most 128 atoms, 1 face) to 15 min (at most 128 atoms, 12 faces) on 16 vCPUs (AMD EPYC), summing to 28 min.", "r²SCAN relaxation in a fixed cell, 8 runs (4 k-points, cell with vacuum): from 41 s (76 atoms, 7 steps) to 77 s (114 atoms, 8 steps) on 16 vCPUs (AMD EPYC), summing to 7.7 min.", "r²SCAN single point, 16 runs: from 12 s (38 atoms, 36 k-points) to 90 s (114 atoms, 9 k-points, cell with vacuum) on 16 vCPUs (AMD EPYC), summing to 10 min.", "r²SCAN single point with band energies, 4 runs (114 atoms, 9 k-points, cell with vacuum): from 2.4 min to 3.9 min (both of those: bands at 20 k-points) on 16 vCPUs (AMD EPYC), summing to 12 min.", "r²SCAN single point with band energies, 2 runs (38 atoms, bands at 1 k-point): 15 s (12 k-points) and 20 s (20 k-points) on 4 vCPUs (AMD EPYC).", "HSE06 single point with band energies (38 atoms, 12 k-points, bands at 1 k-point): 33 s on 16 vCPUs (AMD EPYC).", "HSE06 single point, 4 runs (76 atoms, 4 k-points, cell with vacuum): 71 s to 1.9 min each on 16 vCPUs (AMD EPYC), summing to 6.4 min.", "Together these used 17 vCPU-hours.", "These runs were for 4 cuts of its faces together."]}}